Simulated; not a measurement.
{"material": "A free film of tetragonal (P4₂/nmc) ZrO2 with (101) faces, 5 layers of cations thick, at its crystal's own lattice, with 3 × (H2O taken up) on each face of the cell", "series": ["A free film of tetragonal (P4₂/nmc) ZrO2 with (101) faces, 5 layers of cations thick, at its crystal's own lattice, with both faces ended alike. What changes is the ending.", "A free film of a compound in the phase tetragonal (P4₂/nmc) with (101) faces, 5 layers of cations thick, at its crystal's own lattice, with 3 × (H2O taken up) on each face of the cell. What changes is the compound.", "A free film of ZrO2 with faces that come from the fluorite cube's {111}, 5 layers of cations thick, at its crystal's own lattice, with 3 × (H2O taken up) on each face of the cell. What changes is the phase and its face.", "A free film of tetragonal (P4₂/nmc) ZrO2 with (101) faces, 5 layers of cations thick, at its crystal's own lattice, with n × (H2O taken up) on each face of the cell. What changes is the number n."], "method": "Plane-wave PAW DFT in VASP 6.6.1, with static nuclei and a 600 eV cutoff, on a neutral periodic film of Zr20O46H12 with 14 Å of vacuum and a dipole correction. It was cut from the crystal's r²SCAN+rVV10 structure (indexed on a cell of 3.595, 3.595 and 5.204 Å at 90.0°, 90.0° and 90.0°), with a face of 7.189 × 7.275 Å at 60.4°. Energies are on a 1×2 k-mesh that is shifted off Γ. Levels are on a 2×2 one with Γ, which can miss a band's edge, and so are HSE06's energies, as differences from r²SCAN+rVV10's. One-shot HSE06 is HSE06's energy and levels on r²SCAN+rVV10's orbitals, without self-consistency. There is no vibrational energy, substrate or electrode. The learned potential PET-MAD, with an electrostatic term of ours, relaxed 633 arrangements of a face on 1 cut of the crystal, with the inside held, and then 48 whole films. It also relaxed 6 starts made from the forms that like films take at another thickness or strain, in a smaller cell or in a like compound. With steps from PET-MAD, r²SCAN+rVV10 relaxed 3 structures, and this is the lowest that keeps the phase. The others ended +0.05 and +0.14 eV from it. No larger cell was searched, and no other phase unless this film or a like one fell into it. Every atom was free, with no symmetry. The other functionals' values are single points on that structure and on its crystal's. By our own marks, a film keeps its phase if at most a twentieth of its middle layers' bonds break, as few are new, and as vectors they lie within 0.3 Å of the crystal's on average, and keep 40% of the differences between their lengths. A bond that moves by over 1.2 Å counts as broken.", "known_errors": ["r²SCAN+rVV10's adsorption energies of water, with no vibrations, against 10 heats measured on oxides' powders: 39% off on average (our mark is 25%), and 10 are too large in size; the changes between them are 59% off (mark 50%), and 26 of 33 go the right way. This missed our marks.", "r²SCAN+rVV10's adsorption energies of water and ammonia, with no vibrations, against 6 from thermal desorption off single faces of TiO2 and MgO: 24% off on average (our mark is 25%), and 5 are too large in size; the changes between them are 40% off (mark 50%), and 6 of 6 go the right way. This met our marks.", "r²SCAN+rVV10's surface energies with water, against 7 measured on powders: 62% off on average (our mark is 25%), and 0 are too large in size; the changes between them are 92% off (mark 50%), and 13 of 17 go the right way. This missed our marks.", "The crystals' ionisation energies in HSE06, one-shot or self-consistent, against 9 from photoemission on oxides and GaN: 7% off on average (our mark is 10%), and 3 are too large in size; the changes between them are 71% off (mark 50%), and 24 of 27 go the right way. This missed our marks.", "A search with twice the effort, from another seed, found a lower form, by over 0.02 J/m², in 3 of 34 films with an ending or moved ions that keep their phase. The largest gain was 0.09 J/m², or 8% of their mean surface energy.", "The records give the forms so found, but a film with no such start may have missed as much.", "With hydrogen on the faces, the levels depend on which of several nearly tied arrangements is lowest. In 33 of our first 94 watered films with several forms, those within 0.1 eV of each other differed by over 0.5 eV in the vacuum's step, and by up to 1.9 eV, or 30% of an ionisation energy.", "In PBEsol, Quantum ESPRESSO's energies for each area differ from VASP's by 1.1% on average, in 82 of our bare films.", "On average over the 319 of our bare ZrO2 films that had both, one-shot HSE06 differs from self-consistent HSE06 by 0.2% in the energy for each area, +0.05 eV (+0.6%) in the ionisation energy and +0.12 eV (+2.4%) in the gap."], "thickness_at_the_crystal's_density_nm": 1.48, "r²SCAN+rVV10_phase": "Of the 64 bonds that its middle has as cut, it has broken 0, and it has made 0 new. As vectors they lie 0.06 Å from the crystal's, and have 109% of the differences between their lengths. The coordination there is 6.5. So it keeps its phase.", "energies": {"about": "The film's energy over that of its crystal and the gases, for the area of its two faces, so it's their mean. The cell takes up 6 H2O, as free molecules at 0 K.", "surface_energy_J_per_m2": {"r²SCAN+rVV10": 0.05, "r²SCAN": -0.047, "PBEsol": -0.046, "LDA": -0.184, "one-shot HSE06": 0.027}, "the_compound's_usual_phase": "monoclinic (P2₁/c)", "the_film's_energy_over_that_phase's_crystal_and_the_gases_meV_per_cation": {"r²SCAN+rVV10": 75.1, "r²SCAN": 66.5, "PBEsol": 65.7, "LDA": 2.4, "one-shot HSE06": 104.2}, "its_own_crystal's_part_of_that_meV_per_cation": {"r²SCAN+rVV10": 60.9, "r²SCAN": 79.8, "PBEsol": 78.7, "LDA": 54.7, "one-shot HSE06": 96.6}, "coverage": "6.60 × (H2O taken up) per nm²", "energy_of_the_change_from_the_bare_film_eV": {"for": "each (H2O taken up)", "r²SCAN+rVV10": -1.335, "r²SCAN": -1.216, "PBEsol": -1.17, "LDA": -1.509, "one-shot HSE06": -1.072, "methods_agree_on_the_sign": "yes"}}, "r²SCAN+rVV10_stress": {"about": "The film's stress beyond its crystal's, as the mean of its two faces. It's positive where a face would shrink, and x is along the cell's first axis.", "surface_stress_N_per_m": {"xx": 0.29, "yy": 2.11, "xy": -0.46}}, "levels_eV": {"the_top's_vacuum_over_the_bottom's": {"r²SCAN+rVV10": 0.0, "r²SCAN": 0.0, "PBEsol": 0.0, "LDA": 0.0}, "about_the_edges": "Against the vacuum beside each face. The film's own edges are its last filled and first empty levels, wherever in the film they lie. The crystal's edges are those of the bulk, placed by the mean potential at the middle layers' cations, so they leave out surface states and confinement.", "the_film's_own_edges": {"r²SCAN+rVV10": {"top": {"ionisation_energy": 6.51, "electron_affinity": 1.76}, "bottom": {"ionisation_energy": 6.51, "electron_affinity": 1.76}, "gap": 4.75}, "one-shot HSE06": {"top": {"ionisation_energy": 7.25, "electron_affinity": 1.27}, "bottom": {"ionisation_energy": 7.25, "electron_affinity": 1.27}, "gap": 5.98}}, "the_crystal's_edges": {"r²SCAN+rVV10": {"top": {"ionisation_energy": 6.49, "electron_affinity": 1.91}, "bottom": {"ionisation_energy": 6.49, "electron_affinity": 1.9}, "gap": 4.59}, "one-shot HSE06": {"top": {"ionisation_energy": 7.21, "electron_affinity": 1.42}, "bottom": {"ionisation_energy": 7.2, "electron_affinity": 1.41}, "gap": 5.79}}, "change_in_the_crystal's_ionisation_energy_from_the_bare_film_as_the_faces'_mean": {"r²SCAN+rVV10": -1.09, "one-shot HSE06": -1.09, "methods_agree_on_the_sign": "yes"}}, "r²SCAN+rVV10_structure": {"about": "Coordinations are Hoppe's effective ones, with their weighted bond lengths. An anion's charge is Bader's, with its hydrogens'. A face's anions are those down to 1.2 Å under its outer layer of cations.", "space_group_within_0.05_A": "P-1", "its_cut_leaves_two_like_faces": true, "the_crystal": {"coordination": 6.7, "bond_A": 2.156, "bader_charge_e": 2.69, "anions": ["8 O on 4 cations at 2.23 Å, -1.34 e"]}, "layers_of_cations_from_the_top": {"coordination": [5.9, 6.3, 6.5, 6.3, 5.9], "bond_A": [2.124, 2.144, 2.149, 2.144, 2.124], "bader_charge_e": [2.68, 2.69, 2.69, 2.69, 2.68]}, "spacings_between_them_A": [3.027, 2.979, 2.979, 3.027], "their_changes_from_the_crystal's_percent": [2.4, 0.7, 0.7, 2.4], "each_face's_anions_and_any_foreign_ones_inside": {"top": ["3 O on 3 cations at 2.12 Å, -1.31 e", "3 O on 4 cations at 2.26 Å, -1.34 e", "2 OH on 1 cation at 2.08 Å, -0.69 e", "1 OH on 2 cations at 2.23 Å, -0.72 e", "1 OH on 3 cations at 2.34 Å, -0.71 e", "1 OH2 on 1 cation at 2.38 Å, -0.01 e"], "bottom": ["3 O on 3 cations at 2.12 Å, -1.31 e", "3 O on 4 cations at 2.26 Å, -1.34 e", "2 OH on 1 cation at 2.08 Å, -0.69 e", "1 OH on 2 cations at 2.23 Å, -0.72 e", "1 OH on 3 cations at 2.34 Å, -0.71 e", "1 OH2 on 1 cation at 2.38 Å, -0.01 e"]}, "cell_A": [[7.189, 0.0, 0.0], [3.595, 6.325, 0.0], [0.0, 0.0, 31.7]], "fractional_positions": {"H": "0.7395 0.4923 0.7792; 0.2236 0.3908 0.7718; 0.7836 0.1530 0.7652; 0.5579 0.1817 0.7621; 0.9325 0.6687 0.7496; 0.3909 0.6339 0.7479; 0.5309 0.0211 0.2520; 0.9894 0.9863 0.2503; 0.3638 0.4735 0.2378; 0.1382 0.5019 0.2348; 0.6984 0.2649 0.2281; 0.1821 0.1628 0.2208", "O": "0.8270 0.3774 0.7605; 0.7098 0.0711 0.7603; 0.3129 0.4245 0.7545; 0.4455 0.6823 0.7249; 0.9177 0.6610 0.7196; 0.9686 0.0801 0.7033; 0.4444 0.0872 0.7006; 0.5911 0.3220 0.6741; 0.0759 0.3260 0.6679; 0.1501 0.7267 0.6609; 0.6364 0.7233 0.6606; 0.7684 0.9719 0.6244; 0.2692 0.9666 0.6206; 0.3059 0.3887 0.6134; 0.7966 0.3976 0.6080; 0.9385 0.6272 0.5764; 0.4330 0.6252 0.5752; 0.4830 0.0483 0.5656; 0.9725 0.0493 0.5655; 0.1072 0.2853 0.5286; 0.6081 0.2846 0.5276; 0.6444 0.7100 0.5183; 0.1425 0.7130 0.5182; 0.7792 0.9421 0.4817; 0.2773 0.9450 0.4816; 0.3137 0.3704 0.4723; 0.8147 0.3698 0.4713; 0.9493 0.6058 0.4345; 0.4390 0.6067 0.4344; 0.4887 0.0299 0.4247; 0.9833 0.0279 0.4236; 0.1251 0.2576 0.3918; 0.6160 0.2662 0.3866; 0.6526 0.6885 0.3793; 0.1535 0.6833 0.3756; 0.2854 0.9318 0.3394; 0.7719 0.9284 0.3390; 0.8456 0.3289 0.3320; 0.3307 0.3332 0.3259; 0.4773 0.5680 0.2994; 0.9532 0.5750 0.2967; 0.0042 0.9940 0.2804; 0.4767 0.9734 0.2751; 0.6092 0.2309 0.2453; 0.2119 0.5839 0.2396; 0.0948 0.2778 0.2395", "Zr": "0.7785 0.4398 0.6969; 0.2729 0.4309 0.6887; 0.7644 0.9656 0.6884; 0.2748 0.9445 0.6838; 0.6221 0.7507 0.5957; 0.1215 0.7575 0.5951; 0.1122 0.2681 0.5931; 0.6177 0.2608 0.5919; 0.4640 0.0733 0.5010; 0.9622 0.0743 0.5007; 0.9595 0.5807 0.4993; 0.4577 0.5818 0.4989; 0.3041 0.3943 0.4080; 0.8095 0.3869 0.4069; 0.8002 0.8977 0.4048; 0.2997 0.9044 0.4042; 0.6469 0.7105 0.3161; 0.1573 0.6896 0.3116; 0.6487 0.2241 0.3112; 0.1432 0.2154 0.3031"}}, "run_times": ["a crystal's r²SCAN+rVV10 relaxation in VASP, with steps from PET-MAD, 2 runs (12 atoms): 274 to 305 s each on 16 vCPUs (AMD EPYC).", "a search of the faces with the learned potential PET-MAD, 5 runs (60 to 78 atoms): 182 to 759 s each on 16 vCPUs (AMD EPYC, Intel Xeon).", "a film's r²SCAN+rVV10 relaxation in VASP, with steps from PET-MAD, 5 runs (60 to 78 atoms): 1,184 to 1,993 s each on 16 vCPUs (AMD EPYC, Intel Xeon).", "relaxations with the learned potential PET-MAD, 4 runs (60 to 78 atoms): 51 to 81 s each on 8 vCPUs (AMD EPYC, Intel Xeon).", "a film's single points in VASP, in r²SCAN+rVV10, r²SCAN, PBEsol and the LDA, with Bader's charges by critic2, 2 runs (60 to 78 atoms): 1,473 to 1,579 s each on 16 vCPUs (AMD EPYC).", "a film's one-shot HSE06 single point in VASP, after one in r²SCAN+rVV10 (78 atoms): 1,851 s on 32 vCPUs (AMD EPYC).", "a crystal's single points in VASP, in r²SCAN+rVV10, r²SCAN, PBEsol and the LDA, with Bader's charges by critic2 (12 atoms): 263 s on 8 vCPUs (AMD EPYC).", "a crystal's one-shot HSE06 single point in VASP, after one in r²SCAN+rVV10, 3 runs (12 atoms): 183 to 312 s each on 8 vCPUs (AMD EPYC).", "a crystal's single points in VASP, in r²SCAN+rVV10, r²SCAN, PBEsol and the LDA, with Bader's charges by critic2, 2 runs (12 atoms): 155 to 179 s each on 16 vCPUs (AMD EPYC).", "a film's one-shot HSE06 single point in VASP, after one in r²SCAN+rVV10 (60 atoms): 1,284 s on 16 vCPUs (AMD EPYC).", "a molecule's r²SCAN+rVV10 relaxation in VASP, and its single points in the other functionals (3 atoms): 457 s on 16 vCPUs (AMD EPYC)."]}